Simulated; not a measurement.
{"formula": "KLi4NbO5", "space_group": "P-1", "property": "point defect", "of": {"defect": "Yb on Li's site", "site_is_one_of": [["Li", "2i", 0.0952, 0.6107, 0.4159], ["Li", "2i", 0.1603, -0.0018, 0.3788], ["Li", "2i", 0.3859, 0.6637, 0.1142], ["Li", "2i", 0.4079, 0.3956, 0.602]]}, "method": {"name": "r²SCAN supercell at one k-point, searched from several starting structures in PBEsol, corrected for its size, and set against HSE06's band edges", "program": "VASP 6.6.1, with our DFT code for the band edges and the permittivity, and pydefect 0.10.1 for the correction", "known_error": "Levels of a 4f shell weren't checked against measurement, but in r²SCAN Eu's lay 1.1 and 2.9 eV nearer the valence band, in two crystals, than an empirical model of spectra puts them; formation energies were 0.5 eV off for Schottky and Frenkel pairs, nearly all in halides, and a like calculation of neutral oxygen vacancies was 0.8 eV off."}, "notes": ["Charges from +2 to −1 were calculated, in a supercell of 88 atoms whose images lie 10.3 Å apart. There, at one mean-value k-point, away from Γ, VASP relaxed 14 defect structures with PBEsol, and then, with r²SCAN, the best at each charge that the defect held. A relaxation stops, often at its first step in the second functional, once it is predicted to gain under 4 meV more in the first or 8 meV in the second, and that gain is counted. One that runs out of steps may have up to 50 meV left. The size correction (after Kumagai and Oba) uses a static permittivity of 9.7 to 13.5 by axis. Of the four sites that Li has, only three were calculated.", "Only the nearest neighbours are listed, so longer bonds may be left out.", "The remaining notes are on the crystal's structure and ground state.", "In a wide-gap oxide of Ti, V, Nb, Ta, Mo or W, the gap in r²SCAN is typically 0 to 15% below the measured edge of absorption, by our tests."], "caution": "Some of these results are doubtful; see the notes after them.", "values": {"stable_charges": null, "transition_levels": null, "formation_energy_with_fermi_level_at_valence_band_top_eV": null, "formation_energy_with_fermi_level_in_mid_gap_eV": null}, "structure": {"cell": {"a": 5.774, "b": 5.886, "c": 8.212, "alpha": 88.22, "beta": 79.08, "gamma": 60.74}, "sites": [["K", "2i", 0.1139, 0.237, 0.0829], ["Li", "2i", 0.0952, 0.6107, 0.4159], ["Li", "2i", 0.1603, -0.0018, 0.3788], ["Li", "2i", 0.3859, 0.6637, 0.1142], ["Li", "2i", 0.4079, 0.3956, 0.602], ["Nb", "2i", 0.3558, 0.9396, 0.6988], ["O", "2i", 0.0221, 0.8158, 0.2257], ["O", "2i", 0.2408, 0.7562, 0.553], ["O", "2i", 0.2799, 0.2351, 0.4659], ["O", "2i", 0.424, 0.7125, 0.869], ["O", "2i", 0.474, 0.1649, 0.7785]], "relaxed_in": "r²SCAN", "starting_structure": "a calculated one from the Materials Project"}, "ground_state": {"method": "r²SCAN", "program": "our DFT code", "energy_above_hull_meV_per_atom": 0, "magnetic_order": "none"}, "notes_on_the_results": {"notes": ["The band edges are HSE06's, by our DFT code, 5.6 eV apart. Aligned by the mean electrostatic potential, HSE06's valence-band top lies 0.75 eV below r²SCAN's, and its conduction-band bottom 0.38 eV above r²SCAN's, whose gap is 4.46 eV with the supercell's settings. Unless it is said below, a deep level stays put while those edges move, so its depth changes by that edge's shift.", "The defect's levels aren't settled, since at a charge of −1 a run didn't finish or didn't settle.", "The study goes on without counting those runs of the defect, so none of the numbers below is settled. As the Fermi level rises through the gap, the defect's charge goes from +2 to +1, then 0, then −1. (+2/+1) lies 2.76 eV above the valence-band top and 2.84 eV below the conduction-band bottom. (+1/0) lies 4.38 eV above the valence-band top and 1.22 eV below the conduction-band bottom. (0/−1) lies 5.22 eV above the valence-band top and 0.37 eV below the conduction-band bottom.", "At a charge of +1, it has 5 O at 2.11 to 2.21 Å, where Li had 5 O at 1.94 to 2.16 Å. At a charge of 0, with one unpaired electron and 86% of the atoms' spin on two Nb and one Yb, it has 5 O at 2.12 to 2.22 Å, where Li had 5 O at 1.94 to 2.16 Å. At a charge of +2, with one unpaired electron and 90% of the atoms' spin on one Yb, it has 5 O at 2.06 to 2.15 Å, where Li had 5 O at 1.94 to 2.16 Å. At a charge of −1, it has 5 O at 2.13 to 2.24 Å, where Li had 5 O at 1.94 to 2.16 Å.", "Formation energy, not settled: 1.45 eV with the Fermi level in mid-gap (−4.11 eV at the valence-band top and 2.66 eV at the conduction-band bottom), under the conditions of growth that favour the defect most, with chemical potentials, counted from the elements at 0 K, of −1.73 eV for Yb and −0.62 eV for Li, in equilibrium with elemental K, solid LiNbO₂ from the Materials Project and solid LiYb₃O₄ (structure by analogy). Where the energy is below zero, the defect would form until it had moved the Fermi level.", "At a charge of +2 the defect can capture an electron from the conduction-band bottom, which frees 2.84 eV. Its luminescence isn't settled, since its levels aren't, so these numbers are only for information. The atoms then move, by 1.3 amu^½ Å in mass-weighted distance, and give 0.80 eV to phonons, so the emission peaks at 2.04 eV. Of that relaxation, 0.47 eV is the correction for the cell's size, mostly for the ions' polarisation beyond it. The motion and its forces are only those within the cell. By the forces that set off that motion, the phonons' mean energy is 78 meV, and so the Huang–Rhys factor is 10. That makes the band 0.59 eV wide at half its height in the cold, and 0.62 eV at 300 K. The two states' parabolas cross 1.3 eV up, which is the classical barrier to capture without light. Any error in HSE06's gap passes into these energies.", "At a charge of +2 and −1 at least one starting structure didn't settle, or rearranged the whole cell, and is left out. It didn't settle on every site, so a lower one may have been missed. Where Yb has a partly filled d or f shell, its levels are less sure, since r²SCAN misplaces such a shell. Spin–orbit coupling is left out, though it is strong in the f shell of Yb."]}, "run_times": {"this_property": ["Our DFT code, r²SCAN single point (22 atoms, 48 k-points): 10 s on 4 vCPUs (AMD EPYC).", "Our DFT code, HSE06 single point with band energies (22 atoms, 24 k-points, bands at 5 k-points): 2.1 min on 16 vCPUs (AMD EPYC).", "Our DFT code, r²SCAN single point with band energies (22 atoms, 75 k-points, bands at 4 k-points): 7 s on 16 vCPUs (AMD EPYC).", "Our DFT code, r²SCAN DFPT Γ-point phonons, permittivity and Born charges with their ground state (22 atoms, 48 k-points, further k-points of its own for the field's response): 42 s on 16 vCPUs (AMD EPYC).", "pydefect, finite-size charge corrections, 10 runs: 2 to 3 s each on 4 vCPUs (AMD EPYC), summing to 28 s.", "Its runs, timed or not, include those on the perfect crystal, and any on an element, but not those behind its hull of competing phases."]}}